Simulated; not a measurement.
{"formula": "Cu2ZnGeSe2S2", "space_group": "Pmn2_1", "property": "Seebeck coefficient against doping and temperature", "of": {"carriers": "holes"}, "method": {"name": "Boltzmann equation at a constant relaxation time, on HSE06's bands with spin–orbit coupling, as our own script fitted them to its levels and r²SCAN's", "program": "The DFT code and BoltzTraP2 26.3.1", "known_error": "In our tests on 16 doped crystals with gaps under 1 eV in r²SCAN, it missed 66 measured coefficients by 20 μV/K in the median, and nine in ten by under 70."}, "notes": ["BoltzTraP2 interpolated the bands from 111 k-points that symmetry leaves distinct, and misses further points near the edges by about 2 meV.", "Each mass is that of one parabolic band with as many holes and the same conductivity or Seebeck coefficient.", "The values without an axis are for grains of all orientations side by side.", "While one sign of carrier conducts, the coefficient depends on how the relaxation time changes with energy, and not on its length. The second set of values has scattering in proportion to the density of states, which in doped crystals missed measurements by more, nearly always falling short, and sometimes had the wrong sign.", "Doping only moves the Fermi level in the static crystal's bands, which is crude at 10²¹ per cm³. Phonon drag and polarons are left out, and whether the crystal can be so doped or so heated isn't calculated.", "The remaining notes are on the crystal's structure and ground state.", "r²SCAN puts Cu's and Ag's filled d levels too high, so such a compound's gap is typically 0.6 to 1.1 eV too narrow, and can close."], "caution": "The crystal's structure or ground state is in some doubt; see the notes after the results.", "values": {"net_doping_per_cm3": [1e+18, 1e+19, 1e+20, 1e+21], "seebeck_coefficient_microvolt_per_K": {"300 K": [452, 260, 105, 51], "600 K": [568, 373, 196, 93], "900 K": [650, 454, 267, 127]}, "seebeck_coefficient_with_scattering_by_density_of_states_microvolt_per_K": {"300 K": [385, 196, 53, 13], "600 K": [486, 290, 114, 25], "900 K": [550, 354, 168, 42]}, "seebeck_coefficient_by_axis_microvolt_per_K": {"a": {"300 K": [439, 246, 90, 44], "600 K": [546, 350, 174, 82], "900 K": [625, 428, 243, 115]}, "b": {"300 K": [482, 289, 128, 53], "600 K": [602, 405, 222, 96], "900 K": [676, 478, 288, 131]}, "c": {"300 K": [475, 282, 123, 60], "600 K": [599, 403, 224, 106], "900 K": [681, 484, 295, 141]}}, "conductivity_over_relaxation_time_1e18_per_ohm_m_s": {"300 K": [0.045, 0.43, 3.6, 26], "600 K": [0.035, 0.35, 3.2, 25], "900 K": [0.03, 0.3, 2.9, 23]}, "conductivity_over_relaxation_time_by_axis_1e18_per_ohm_m_s": {"a": {"300 K": [0.091, 0.87, 6.4, 33], "600 K": [0.063, 0.61, 5.2, 32], "900 K": [0.047, 0.47, 4.3, 30]}, "b": {"300 K": [0.022, 0.22, 2.2, 22], "600 K": [0.022, 0.22, 2.3, 21], "900 K": [0.022, 0.22, 2.2, 20]}, "c": {"300 K": [0.022, 0.22, 2.2, 22], "600 K": [0.022, 0.22, 2.1, 22], "900 K": [0.021, 0.21, 2.1, 20]}}, "undoped_seebeck_coefficient_microvolt_per_K": {"900 K": -479}, "undoped_seebeck_coefficient_with_scattering_by_density_of_states_microvolt_per_K": {"900 K": -788}, "undoped_seebeck_coefficient_by_axis_microvolt_per_K": {"a": {"900 K": -420}, "b": {"900 K": -483}, "c": {"900 K": -563}}, "undoped_conductivity_over_relaxation_time_1e18_per_ohm_m_s": {"900 K": 0.00053}, "undoped_conductivity_over_relaxation_time_by_axis_1e18_per_ohm_m_s": {"a": {"900 K": 0.00071}, "b": {"900 K": 0.0004}, "c": {"900 K": 0.00048}}, "undoped_carriers_of_each_sign_per_cm3": {"900 K": 4000000000000000.0}, "fermi_level_below_the_valence_band_top_eV": {"300 K": [-0.07, -0.01, 0.09, 0.3], "600 K": [-0.21, -0.09, 0.05, 0.28], "900 K": [-0.38, -0.2, -0.01, 0.25]}, "conductivity_mass_in_electron_masses": {"300 K": [0.63, 0.65, 0.78, 1.1], "600 K": [0.79, 0.8, 0.88, 1.1], "900 K": [0.94, 0.94, 0.99, 1.2]}, "seebeck_mass_in_electron_masses": {"300 K": [0.72, 0.74, 0.82, 1.7], "600 K": [0.89, 0.9, 1.0, 1.6], "900 K": [1.1, 1.1, 1.2, 1.6]}, "highest_power_factor_over_relaxation_time_1e10_W_per_m_K2_s": {"300 K": 6.8, "600 K": 21, "900 K": 38}, "doping_at_that_power_factor_per_cm3": {"300 K": 1e+21, "600 K": 1e+21, "900 K": 1e+21}, "seebeck_coefficient_at_that_power_factor_microvolt_per_K": {"300 K": 51, "600 K": 93, "900 K": 127}, "with_a_coefficient_of_at_least_100_microvolt_per_K": {"highest_power_factor_over_relaxation_time_1e10_W_per_m_K2_s": {"300 K": 4.0, "600 K": 21}, "doping_at_that_power_factor_per_cm3": {"300 K": 6e+19, "600 K": 8e+20}, "seebeck_coefficient_at_that_power_factor_microvolt_per_K": {"300 K": 136, "600 K": 101}}, "gap_of_these_bands_eV": 1.45}, "structure": {"cell": {"a": 7.672, "b": 6.646, "c": 6.309}, "sites": [["Cu", "4b", 0.249, 0.1895, 0], ["Zn", "2a", 0, 0.3541, 0.485], ["Ge", "2a", 0, 0.6616, 0.9889], ["Se", "4b", 0.2479, 0.8385, 0.1195], ["S", "2a", 0, 0.3431, 0.1126], ["S", "2a", 0, 0.6768, 0.6288]], "relaxed_in": "r²SCAN", "starting_structure": "a calculated one from the Materials Project"}, "ground_state": {"method": "r²SCAN", "program": "dft", "energy_above_hull_meV_per_atom": 7, "magnetic_order": "none"}, "notes_on_the_results": {"notes": ["The bands are r²SCAN's, corrected by a fit to HSE06's own levels at 38 k-points. Near the edges the fit misses a point that is left out of it by about 8 meV, on average.", "The bands have a gap of 1.45 eV, against a gap of 0.62 eV in r²SCAN with spin–orbit coupling.", "Within 0.3 eV of their top, the valence bands have maxima at Γ (one valley), at Γ (one valley, 0.17 eV lower) and at Γ (one valley, 0.25 eV lower).", "The undoped values hang on the gap, and the coefficient above all on the assumption that electrons and holes have the same relaxation time. At 900 K they hold only for a perfect crystal, since a real one's defects can outnumber so few carriers. At 300 and 600 K the gap is too wide for the sums to give them.", "The highest power factor is sought among the dopings of 10¹⁷ to 10²¹ per cm³ that give the coefficient the carriers' own sign, and leave the Fermi level within 0.5 eV of the gap. At 300, 600 and 900 K it is still rising at one of those limits. At 300 and 600 K its coefficient is under 100 μV/K in size, so the carriers' own conduction of heat would leave a poor thermoelectric.", "The remaining notes are on the crystal's structure and ground state.", "Learned potentials relaxed some other structures of this formula and put them higher, and DFT didn't calculate them, so one may still be lower."]}, "run_times": {"this_property": ["r²SCAN+SOC single point with band energies, 6 runs (16 atoms, 72 k-points): from 31 s (bands at 8 k-points) to 74 s (bands at 70 k-points) on 16 vCPUs (AMD EPYC), summing to 4.7 min.", "Gaussian-process model of a hybrid's correction to the bands, 3 runs: 1 to 2 s each on 4 vCPUs (Intel Xeon), summing to 4 s.", "HSE06+SOC single point with band energies, 5 runs (16 atoms, 3×3×3 k-mesh, bands at 6 k-points, light settings): 2.0 to 3.2 min each on 32 vCPUs (AMD EPYC), summing to 12 min.", "BoltzTraP2, band interpolation and Boltzmann transport (16 atoms, 16 bands, 111 irreducible k-points): 8 s on 4 vCPUs (Intel Xeon).", "BoltzTraP2, band interpolation and search for valleys (16 atoms, 16 bands, 111 irreducible k-points): 7 s on 4 vCPUs (Intel Xeon).", "Together these used 7.9 vCPU-hours."]}}